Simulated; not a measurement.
{"formula": "Ca3Cu8Ga3", "space_group": "C2/m", "property": "optical response and colour of a metal", "method": {"name": "r²SCAN", "program": "dft", "known_error": "In our tests on 21 metals, its reflectance near 633 nm missed the measured one by 4 percentage points in the median, but by 19 to 28 in copper, TiN and AuAl₂, and in an earlier test by 38 in VN."}, "notes": ["The spectrum is that of independent particles, without local fields or spin–orbit coupling. The free electrons' damping isn't calculated, but taken as 0.1 eV. The transitions between bands are smeared by 0.1 eV, and their lifetimes, which would smooth peaks and dips, are left out.", "A reflectance is a flat surface's at normal incidence, and the colour is that of its mirror reflection in daylight. They and ε are means over polarisations. The film is free-standing and has that mean ε, and the sunlight is AM1.5G. The sphere is far smaller than the wavelength, and a value for a range is a mean over photon energy.", "r²SCAN puts the filled d bands of Cu too high, so any transitions from them begin too low, in a true metal by some tenths of an eV.", "The lowest plasmon is taken as the first energy at which ε₁ rises through zero with an ε₂ under 2, or under 5 if that zero is sharp. The strongest peak of energy loss can lie far higher. Over 8 eV ε₁ often grazes zero, so the plasmon can be many eV wide, and another zero could have counted. Its energy hasn't been tested against measurement."], "structure": {"cell": {"a": 15.044, "b": 4.197, "c": 8.81, "beta": 124.23}, "sites": [["Ca", "2a", 0, 0, 0], ["Ca", "4i", 0.304, 0, 0.3202], ["Cu", "4i", 0.1185, 0, 0.3928], ["Cu", "4i", 0.1221, 0, 0.8352], ["Cu", "4i", 0.3338, 0, 0.694], ["Cu", "4i", 0.4977, 0, 0.2948], ["Ga", "2c", 0, 0, 0.5], ["Ga", "4i", 0.3249, 0, 0.9802]], "relaxed_in": "r²SCAN", "starting_structure": "a calculated one from the Alexandria database"}, "values": {"unscreened_plasma_energy_of_free_electrons_eV": 4.42, "least_unscreened_plasma_energy_over_polarisations_eV": 3.92, "polarisation_of_plasmon_and_onset": "in the direction in which the crystal conducts best", "lowest_plasmon_eV": 12.64, "interband_onset_eV": null, "reflectance_percent": {"450 nm": 58, "550 nm": 64, "633 nm": 67, "650 nm": 68}, "permittivity_at_633_nm": {"ε1": -11, "ε2": 14}, "interband_ε2": {"0.5 eV": 114, "0.75 eV": 67, "1 eV": 40, "1.25 eV": 26, "1.5 eV": 20, "2 eV": 13, "3 eV": 8.0, "5 eV": 4.9}, "plasmonic_quality_−ε1/ε2_at_633_nm": 0.81, "colour_CIELAB": {"L*": 84, "a*": 0, "b*": 6, "C*": 6}, "sunlight_absorbed_by_an_opaque_piece_percent": 29, "daylight_through_a_10_nm_film_percent": 32, "width_of_hyperbolic_range_eV": 0.0, "absorption_of_a_small_sphere_in_water_um2_per_um3": {"400 to 700 nm": 23, "700 to 1350 nm": 4.0}, "mean_interband_ε2_from_800_to_2500_nm": 48}, "ground_state": {"method": "r²SCAN", "program": "dft", "energy_above_hull_meV_per_atom": 53, "magnetic_order": "none"}, "notes_on_the_results": {"notes": ["The free electrons' plasma energy is 4.42 eV (4.9 along b, 4.4 at 49° from c and 3.9 at 14° from a). The plasmon is given for light polarised in the direction in which the crystal conducts best. With the transitions between bands, the lowest plasmon lies at 12.64 eV, where that polarisation's ε₁ rises through zero and ε₂, with the free electrons' part, is 0.82.", "For light polarised in the direction in which the crystal conducts best, the ε₂ of the transitions between bands is already over 1 at 0.3 eV, the lowest energy that is looked at, so no onset is given. A clear window, in which it stays under 1 just above the plasmon, is looked for only where the plasmon lies under 5 eV.", "At 633 nm, by axis, ε is −17 + 17i at 7° from a, −10 + 11i nearly perpendicular to the ab plane and −6.9 + 13i along b. Depending on the polarisation, the reflectance runs from 60 to 73%, a contrast of 14 points by the unrounded values.", "The absorption of a small sphere of it in water has no strong, clear peak between 0.5 and 5 eV, but rises to 96 μm² per μm³ by 5 eV. The sphere's plasmon needs ε₁ near −3.5 and a small ε₂."]}, "run_times": {"this_property": ["r²SCAN single point with independent-particle optics (14 atoms, 288 k-points, 197 bands, k·p interpolation between the k-points): 2.1 min on 16 vCPUs (Intel Xeon)."]}}